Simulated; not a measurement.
{"formula": "Ca2Pt3O8", "space_group": "R-3m", "property": "point defect", "of": {"defect": "Li on Ca's site"}, "method": {"name": "HSE06 supercell at one k-point, with the atoms held where r²SCAN left them after a search in PBEsol, and corrected for its size", "program": "VASP 6.6.1, with our DFT code for the band gap and the permittivities, and pydefect 0.10.1 for the correction", "known_error": "Only two deep acceptors' levels were checked, which were 0.06 and 0.13 eV deeper than measured."}, "notes": ["Charges from +1 to −1 were calculated, in a supercell of 78 atoms whose images lie 10.8 Å apart. There, at one mean-value k-point, away from Γ, VASP relaxed eight defect structures with PBEsol, and then, with r²SCAN, the best at each charge that the defect held. A relaxation stops, often at its first step in the second functional, once it is predicted to gain under 4 meV more in the first or 8 meV in the second, and that gain is counted. One that runs out of steps may have up to 50 meV left. The size correction (after Kumagai and Oba) uses a static permittivity of 7.4 to 9.5 by axis.", "Only the nearest neighbours are listed, so longer bonds may be left out.", "In such a compound of Pt, HSE06's gap may be too wide as well as too narrow, and the levels' depths err with it.", "The remaining notes are on the crystal's structure and ground state.", "In our tests on compounds of Rh, Ir, Pd, Pt or Au with oxygen or a halogen, the gap in r²SCAN was typically 30 to 50% narrower than HSE06's, which may itself be too wide."], "caution": "Some of these results are doubtful; see the notes after them.", "values": {"host_band_gap_eV": 2.91, "stable_charges": [0, -1], "transition_levels": [{"charges": "0/-1", "above_valence_band_eV": null, "below_conduction_band_eV": null}]}, "structure": {"cell": {"a": 6.223, "c": 15.366}, "sites": [["Ca", "6c", 0, 0, 0.3548], ["Pt", "9d", 0.5, 0, 0.5], ["O", "6c", 0, 0, 0.1045], ["O", "18h", 0.149, 0.851, 0.2377]], "relaxed_in": "r²SCAN", "starting_structure": "a measured one from the Crystallography Open Database"}, "ground_state": {"method": "r²SCAN", "program": "our DFT code", "energy_above_hull_meV_per_atom": 0, "magnetic_order": "none"}, "notes_on_the_results": {"notes": ["VASP then ran HSE06 on two of the defect's structures and on the perfect cell, with the atoms held. Those are the states that were stable in r²SCAN or might become so, and the hybrid hasn't tested any other charge. The valence-band top is the perfect cell's highest level, moved by r²SCAN's step from its k-point to the true top, and the gap of 2.9 eV is HSE06's by our DFT code. These values leave out spin–orbit coupling, which widens the ground state's gap by 0.06 eV.", "A carrier that is widely spread in r²SCAN isn't shown to be localised in the hybrid. In so small a cell its exchange with itself and the size correction then make its level too deep, so that isn't settled. In our tests such acceptors came out 0.15 to 0.35 eV deeper than measured.", "As the Fermi level rises through the gap, the defect's charge goes from 0 to −1. (0/−1) isn't settled, and came out 0.78 eV above the valence-band top and 2.13 eV below the conduction-band bottom. No positive state was found to be stable in the gap.", "Counting from the valence-band top, the study from r²SCAN's energies, in the same gap, has (0/−1) not settled.", "At a charge of −1, it has 6 O at 2.20 to 2.50 Å, where Ca had 6 O at 2.29 to 2.41 Å. At a charge of 0, with one unpaired electron and 87% of the atoms' spin on three Pt and three O, it has 3 O at 1.96 Å, where Ca had 6 O at 2.29 to 2.41 Å (of which 3 O are now 3.24 to 3.29 Å away), and lies 0.9 Å off the site.", "At a charge of 0 the structure wasn't relaxed in the hybrid, and may spread the hole too far in so polar a crystal, so its level may be deeper.", "The remaining notes are on the crystal's structure and ground state.", "Learned potentials relaxed some other structures of this formula and put them higher, and DFT didn't calculate them, so one may still be lower."]}, "run_times": {"this_property": ["Our DFT code, r²SCAN single point (13 atoms, 4×4×4 k-mesh): 6 s on 4 vCPUs (AMD EPYC).", "Our DFT code, HSE06 single point with band energies (13 atoms, 108 k-points, bands at 2 k-points): 61 s on 16 vCPUs (AMD EPYC).", "Our DFT code, r²SCAN single point with band energies (13 atoms, 5×5×5 k-mesh, bands at 4 k-points): 7 s on 4 vCPUs (AMD EPYC).", "Our DFT code, r²SCAN DFPT Γ-point phonons, permittivity and Born charges with their ground state (13 atoms, 108 k-points, further k-points of its own for the field's response): 32 s on 16 vCPUs (AMD EPYC).", "pydefect, finite-size charge corrections, 13 runs: 2 to 5 s each on 4 vCPUs (AMD EPYC), summing to 36 s.", "Its runs, timed or not, include those on the perfect crystal, and the semilocal search for the defect's structures."]}}